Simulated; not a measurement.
{"formula": "Zr2NiCu", "space_group": "Pm", "property": "relaxed structure and formation energy", "method": {"name": "r²SCAN", "program": "dft", "known_error": "On alloys and other crystals with few anions or none in our tests, it missed measured formation enthalpies by 0.05 eV per atom and volumes by 1.5% on average. Its competing phases and elements may have used any of our builds. Put on one zero, their energies agreed within 0.13 meV per atom in nine of ten, but about one magnetic run in fifty ended in another state."}, "notes": ["A learned potential took the relaxation's first steps, and DFT finished it. No distortion of lower symmetry was looked for, except any that an order of spins or orbitals brings, so the crystal may be unstable against one.", "The hull is built from a list of measured and predicted phases of these elements, in the same method. Most of those were relaxed by a learned potential and then loosely by DFT, which in a few left the potential's cell as it was.", "In our tests the cohesive energies of 22 transition metals missed by 0.4 eV per atom on average, and a compound carries its elements' errors in proportion.", "The states at the Fermi level are averaged over about 0.1 eV.", "A label such as Zr1 counts that element's sites, in the structure's order.", "The formation energy is relative to ω-Zr (lower in r²SCAN than its usual form), ferromagnetic fcc Ni and fcc Cu."], "caution": "Some of these results are doubtful; see the notes after them.", "values": {"formation_energy_eV_per_atom": -0.278, "energy_above_hull_meV_per_atom": 32, "cohesive_energy_eV_per_atom": 5.26, "band_gap_eV": 0.0, "states_at_fermi_level_per_eV_per_atom": 0.82, "unenhanced_sommerfeld_coefficient_mJ_per_K2_per_mol_of_atoms": 1.93, "density_g_per_cm3": 7.43, "volume_Å3_per_atom": 17.02, "magnetic_order": "ferromagnetic", "kind_of_order_is_decided_in_this_method": false, "net_moment_μB_per_formula_unit": 0.29, "dimensions_of_bonding": 3, "is_polar": true, "nearest_neighbours_Å": {"Ni–Cu": 2.58, "Zr–Ni": 2.67, "Zr–Cu": 2.68}, "neighbours": {"Zr1": "3 Ni (1 at 2.67, 1 at 2.81 and 1 at 2.84 Å), 4 Cu (2 at 2.68 and 2 at 2.75 Å) and 8 Zr at 3.27 to 3.59 Å", "Zr2": "3 Cu (1 at 2.69, 1 at 2.80 and 1 at 2.84 Å), 4 Ni (2 at 2.70 and 2 at 2.74 Å) and 8 Zr at 3.27 to 3.59 Å", "Ni": "2 Cu at 2.58 Å and 7 Zr at 2.67 to 2.84 Å", "Cu": "2 Ni at 2.58 Å and 7 Zr at 2.68 to 2.84 Å"}, "shortest_distances_of_other_pairs_Å": {"Ni–Ni": 3.31, "Cu–Cu": 3.31}, "lowest_mixture_of_other_formulas": [{"formula": "ZrNi", "space_group": "Cmcm", "share_of_atoms": 0.5, "formation_energy_eV_per_atom": -0.456, "structure_is_from": "the Materials Project"}, {"formula": "Zr7Cu10", "space_group": "Cmce", "share_of_atoms": 0.327, "formation_energy_eV_per_atom": -0.183, "structure_is_from": "the Materials Project"}, {"formula": "Zr2Cu", "space_group": "I4/mmm", "share_of_atoms": 0.173, "formation_energy_eV_per_atom": -0.128, "structure_is_from": "the Materials Project"}], "energy_above_that_mixture_meV_per_atom": 32}, "structure": {"cell": {"a": 3.311, "b": 4.113, "c": 5.135, "beta": 103.19}, "sites": [["Zr", "1a", 0, 0, 0], ["Zr", "1b", 0.2449, 0.5, 0.5651], ["Ni", "1a", 0.6903, 0, 0.4372], ["Cu", "1b", 0.5606, 0.5, 0.1271]], "relaxed_in": "r²SCAN", "before_relaxation": {"source": "a calculated one from the Alexandria database", "space_group": "Pm", "cell": {"a": 3.317, "b": 4.146, "c": 5.24, "beta": 105.68}, "sites": [["Zr", "1a", 0, 0, 0], ["Zr", "1b", 0.2688, 0.5, 0.5747], ["Ni", "1a", 0.7078, 0, 0.4428], ["Cu", "1b", 0.5661, 0.5, 0.1357]]}}, "notes_on_the_results": {"notes": ["Another structure of this formula, one from Alexandria in space group P2_1/m, lies 16 meV per atom below the crystal. That structure has a formation energy of −0.294 eV per atom and 17.0 Å³ per atom, and is listed with 8 atoms in its primitive cell. On its own mesh of k-points, that structure's gap is zero in r²SCAN.", "The magnetic order is undecided, since the lowest states are too close to rank with confidence. DFT often gives a metal weak moments that the real one lacks, so this one's may not be real."]}, "run_times": {"relaxation_and_ground_state": ["The learned potential PET-OMat, first guess at the structure, which DFT may not use (4 atoms): 12 s on 4 vCPUs (AMD EPYC).", "r²SCAN single point, 9 runs: from 12 s (4 atoms, 528 k-points, light settings) to 46 s (8 atoms, 270 k-points, spin-polarised, light settings) on 4 vCPUs (Intel Xeon), summing to 4.2 min.", "r²SCAN single point (8 atoms, 280 k-points, spin-polarised, light settings): 23 s on 16 vCPUs (Intel Xeon).", "r²SCAN relaxation, 3 runs (4 atoms): from 26 s (528 k-points, spin-polarised, 11 steps) to 63 s (2,992 k-points, spin-polarised, 9 steps) on 16 vCPUs, summing to 2.5 min.", "r²SCAN single point with band energies (4 atoms, 2,992 k-points, bands at 860 k-points, spin-polarised): 31 s on 16 vCPUs (AMD EPYC).", "Together these used 71 vCPU-minutes."]}}